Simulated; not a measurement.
{"formula": "PuPt2In7", "space_group": "I4/mmm", "property": "Bader charges", "method": {"name": "r²SCAN, with Bader's analysis of the density", "program": "our DFT code", "known_error": "In our tests on over 100 crystals, our DFT code's and VASP's mean charges of an element differed by 0.01 e in the median, and by about 0.3 e at most, in perchlorates, where our DFT code's match a calculation with all the electrons."}, "notes": ["Sites are numbered by element in the order of the structure's list, and are given only where an element's atoms differ by 0.05 e or more.", "A Bader charge is not an oxidation state: in a salt it's usually smaller, and in an alloy it also counts how the atoms share the space.", "Our own script averages the atoms' charges, and gives any maximum of the density on a bond between two like atoms of a non-metal or metalloid to those atoms.", "Electrons between the atoms, as in an electride, count as an atom's unless the density has a maximum there.", "The values leave out spin–orbit coupling.", "The remaining notes are on the crystal's structure and ground state.", "A partly filled 5f shell has several states in r²SCAN, and a calculation can end in one that is up to 0.1 eV per atom above the lowest, with another gap and another ranking of the magnetic orders. In our tests, r²SCAN's volumes for metals with moments on plutonium ran from 6% too small to 10% too large.", "The ground state's moments on plutonium are the spins alone, without the orbital moments that spin–orbit coupling brings. The real moments on plutonium, and their order, may be quite different, and in many such metals they vanish.", "DFT can miss strong correlation in the 5f bands of plutonium, so the real states at the Fermi level may be quite different.", "r²SCAN can give a metal moments that are too large, or that the real one lacks, and can choose the wrong order."], "structure": {"cell": {"a": 4.521, "c": 23.063}, "sites": [["Pu", "2a", 0, 0, 0], ["Pt", "4e", 0, 0, 0.3183], ["In", "2b", 0, 0, 0.5], ["In", "4d", 0, 0.5, 0.25], ["In", "8g", 0, 0.5, 0.1094]], "relaxed_in": "r²SCAN", "starting_structure": "a calculated one from the Materials Project"}, "values": {"mean_charges_e": {"Pu": 1.02, "Pt": -1.3, "In": 0.23}, "charges_of_unlike_sites_e": {"In1": -0.28, "In2": 0.69, "In3": 0.12}, "mean_basin_volumes_Å3": {"Pu": 24.0, "Pt": 25.5, "In": 23.0}}, "ground_state": {"method": "r²SCAN", "program": "our DFT code", "energy_above_hull_meV_per_atom": 87, "magnetic_order": "antiferromagnetic"}, "notes_on_the_results": {"notes": ["The remaining notes are on the crystal's structure and ground state.", "Another structure of this formula, in space group I4/mmm too but with its atoms arranged differently, lies 73 meV per atom below the crystal."]}, "run_times": {"this_property": ["Our DFT code, r²SCAN single point with Bader charges (20 atoms, 216 k-points, spin-polarised): 1.9 min on 16 vCPUs (AMD EPYC)."]}}